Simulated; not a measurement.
{"formula": "YH2", "space_group": "Fm-3m", "property": "relaxed structure and ground state", "method": {"name": "vdW-DF2", "program": "VASP 6.6.1", "in_general": "The crystal is relaxed with density functional theory in VASP, a plane-wave PAW code, using vdW-DF2, a nonlocal van der Waals functional, with spin. DFT starts from a learned potential's guess (PET-MAD or PET-OMat) where that lies near the starting structure, and from the starting structure too where the guess goes far. A few collinear magnetic orders are tried wherever a moment survives, and the relaxation keeps the starting symmetry unless such an order lowers it. All this is at 0 K, for perfectly ordered crystals, without zero-point energy, spin–orbit coupling or a Hubbard U. VASP gives the energies, forces and stresses, and our own optimiser moves the atoms and the cell, with the stress corrected for the finite cutoff."}, "values": {"volume_Å3_per_atom": 12.31, "density_g_per_cm3": 4.09, "formation_energy_eV_per_atom": -0.745, "band_gap_eV": 0.0, "magnetic_order": "none"}, "structure": {"cell": {"a": 5.287}, "sites": [["Y", "4a", 0, 0, 0], ["H", "8c", 0.25, 0.25, 0.25]], "relaxed_in": "vdW-DF2", "starting_structure": "a measured one from the Crystallography Open Database", "before_relaxation": {"space_group": "Fm-3m", "cell": {"a": 5.199}, "sites": [["Y", "4a", 0, 0, 0], ["H", "8c", 0.25, 0.25, 0.25]]}}, "measured": ["Measured at an unlisted temperature: a = 5.199 Å (Wyckoff, Crystal Structures, volume 1, 1963; COD 9009050). The relaxed volume is 5.2% larger."], "notes_on_the_results": {"notes": ["Relaxed YH₂: space group Fm-3m, 3 atoms in the primitive cell, 12.31 Å³ per atom, 4.09 g/cm³", "Neighbours: Y has 8 H at 2.29 Å [YH₈ cube]. H has 4 Y at 2.29 Å. The shortest Y–Y distance is 3.74 Å.", "Formation energy: −0.745 eV per atom, from hcp Y (space group P6_3/mmc) and H₂ molecules.", "Magnetism: no moments. No lower state came from starting with parallel spins. The first, coarse run had moments, which died in the relaxation.", "Band gap (vdW-DF2): none, so it is a metal. The density of states at the Fermi level, averaged over about 0.1 eV, is 0.25 per eV per atom."]}, "run_times": {"this_calculation": ["The learned potential PET-MAD, first guess at the structure, which DFT may not use (3 atoms): 15 s on 4 vCPUs (Intel Xeon).", "VASP, vdW-DF2 single point, 3 runs (3 atoms, light settings): from 16 s (5×5×5 k-mesh, spin-polarised) to 39 s (9×9×9 k-mesh) on 16 vCPUs (AMD EPYC), summing to 77 s.", "The learned potential PET-OMat, finite-difference Hessian to precondition DFT's relaxation, 3 runs (3 atoms): 10 to 11 s each on 4 vCPUs (Intel Xeon), summing to 31 s.", "VASP, vdW-DF2 relaxation, 3 runs (3 atoms, 3 steps): from 33 s (14×14×14 k-mesh) to 57 s (8×8×8 k-mesh, spin-polarised) on 16 vCPUs, summing to 2.4 min.", "VASP, vdW-DF2 single point with band energies (3 atoms, 11×11×11 k-mesh, bands at 108 k-points): 39 s on 16 vCPUs (AMD EPYC).", "Together these used 72 vCPU-minutes."]}}